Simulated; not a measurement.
{"formula": "Li2BeF4", "space_group": "R-3", "property": "relaxed structure and ground state", "method": {"name": "r²SCAN", "program": "dft", "in_general": "The crystal is relaxed with density functional theory in a plane-wave PAW code, using r²SCAN, a meta-GGA functional, with spin. DFT starts from a learned potential's guess (PET-MAD or PET-OMat) where that lies near the starting structure, and from the starting structure too where the guess goes far. A few collinear magnetic orders are tried wherever a moment survives, and the relaxation keeps the starting symmetry unless such an order lowers it. All this is at 0 K, for perfectly ordered crystals, without zero-point energy, spin–orbit coupling, a Hubbard U or long-range dispersion forces."}, "structure": {"cell": {"a": 13.257, "c": 8.856}, "sites": [["Li", "18f", 0.0168, 0.2078, 0.0851], ["Li", "18f", 0.0209, 0.2148, 0.4183], ["Be", "18f", 0.0157, 0.2122, 0.7504], ["F", "18f", 0.0057, 0.3237, 0.7512], ["F", "18f", 0.0762, 0.2046, 0.8963], ["F", "18f", 0.0827, 0.21, 0.6067], ["F", "18f", 0.1055, 0.2158, 0.2521]], "relaxed_in": "r²SCAN", "starting_structure": "a measured one from the Crystallography Open Database", "before_relaxation": {"space_group": "R-3", "cell": {"a": 13.29, "c": 8.91}, "sites": [["Li", "18f", 0.0163, 0.2073, 0.0849], ["Li", "18f", 0.0215, 0.2154, 0.4184], ["Be", "18f", 0.0155, 0.2117, 0.7507], ["F", "18f", 0.0059, 0.3232, 0.7514], ["F", "18f", 0.075, 0.2035, 0.8959], ["F", "18f", 0.0818, 0.2092, 0.6077], ["F", "18f", 0.1058, 0.2163, 0.2519]]}}, "values": {"volume_Å3_per_atom": 10.7, "density_g_per_cm3": 2.19, "formation_energy_eV_per_atom": -3.331, "cohesive_energy_eV_per_atom": 4.83, "band_gap_eV": 8.6, "least_direct_gap_eV": 8.6, "magnetic_order": "none"}, "measured": ["Measured at an unlisted temperature: a = 13.290 Å and c = 8.910 Å (Burns and Gordon, Acta Crystallographica 20, 135, 1966; COD 2310361). The relaxed volume is 1.1% smaller. In the measured cell, the relaxed fractional coordinates put every atom within 0.02 Å of its measured place."], "notes_on_the_results": {"notes": ["Relaxed Li₂BeF₄: space group R-3, 42 atoms in the primitive cell, 10.70 Å³ per atom, 2.19 g/cm³", "Neighbours: Li1 and Li2 have 4 F at 1.84 to 1.88 Å [LiF₄ tetrahedron, angles 104 to 117°]. Be has 4 F (2 at 1.55 and 2 at 1.56 Å) [BeF₄ tetrahedron]. F1, F2, F3 and F4 have 1 Be at 1.55 to 1.56 Å and 2 Li at 1.84 to 1.88 Å. The shortest Li–Be distance is 2.94 Å, Li–Li 2.95 Å and Be–Be 3.95 Å.", "Formation energy: −3.331 eV per atom, from bcc Li (space group Im-3m), hcp Be (space group P6_3/mmc) and F₂ molecules.", "Cohesive energy: 4.83 eV per atom, from free atoms. The elements' own are Li 1.58, Be 3.80, F 0.88.", "Magnetism: no moments survive from a start with parallel spins.", "Band gap (r²SCAN): 8.60 eV, direct, at Γ. The valence bands are as high at a point near k = (0.07, 0, 0.27), to within 0.01 eV. Here k is in the reciprocal axes of the conventional cell."]}, "run_times": {"this_calculation": ["The learned potential PET-MAD, first guess at the structure, which DFT may not use (42 atoms): 11 s on 4 vCPUs (AMD EPYC).", "r²SCAN single point, 2 runs (42 atoms): 6 s (5×5×5 k-mesh) and 8 s (3×3×3 k-mesh, spin-polarised) on 16 vCPUs (AMD EPYC).", "r²SCAN relaxation (42 atoms, 3×3×3 k-mesh, 5 steps): 8 s on 16 vCPUs (AMD EPYC).", "r²SCAN single point with band energies, 2 runs (42 atoms, 3×3×3 k-mesh): 7 s (bands at 22 k-points) and 8 s (bands at 47 k-points) on 16 vCPUs (AMD EPYC).", "Together these used 11 vCPU-minutes."]}}